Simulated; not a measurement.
{"formula": "Tl2SrInCl5", "space_group": "Cmc2_1", "property": "electric field gradients and quadrupole couplings", "method": {"name": "r²SCAN+rVV10", "program": "dft", "known_error": "In our tests on 74 crystals, 83 quadrupole couplings of various elements lay typically 10% from the measured ones, and within 25% four times in five, though small ones can be far off."}, "notes": ["The gradients are for atoms at rest. Vzz is the tensor's principal value of largest size. A coupling is the size of eQVzz/h, for the isotope's tabulated quadrupole moment Q (Stone, IAEA, INDC(NDS)-0833, 2021). A site's number counts its element's sites in the structure's order.", "Spin–orbit coupling is left out, which can move the gradients at and beside Tl and In. In our tests it moved some heavy elements' by next to nothing, and Bi's in Bi₂Se₃ by over half.", "We haven't compared a gradient at Tl1 and Tl2 with measurement, so the known error doesn't cover it.", "The remaining notes are on the crystal's structure and ground state.", "Without spin–orbit coupling, the gap in r²SCAN+rVV10 of a halide of Tl or Pb is typically about 10% too narrow."], "caution": "Some of these results are doubtful; see the notes after them.", "values": {"sites": {"Tl1": {"Vzz_1e21_V_per_m2": 6.5, "asymmetry": 0.84}, "Tl2": {"Vzz_1e21_V_per_m2": 3.36, "asymmetry": 0.48}, "Sr": {"Vzz_1e21_V_per_m2": 2.89, "asymmetry": 0.39, "isotope": "87Sr", "quadrupole_coupling_size_MHz": 21.3, "highest_NQR_line_MHz": 3.51}, "In": {"Vzz_1e21_V_per_m2": -4.91, "asymmetry": 0.8, "isotope": "115In", "quadrupole_coupling_size_MHz": 91.7, "highest_NQR_line_MHz": 14.5}, "Cl1": {"Vzz_1e21_V_per_m2": 1.56, "asymmetry": 0.19, "Vzz_axis": "at 70° to its shortest bond (to Sr)", "isotope": "35Cl", "quadrupole_coupling_size_MHz": 3.08, "highest_NQR_line_MHz": 1.55}, "Cl2": {"Vzz_1e21_V_per_m2": 0.83, "asymmetry": 0.3, "Vzz_axis": "along a", "isotope": "35Cl", "quadrupole_coupling_size_MHz": 1.64, "highest_NQR_line_MHz": 0.835}, "Cl3": {"Vzz_1e21_V_per_m2": -1.33, "asymmetry": 1.0, "isotope": "35Cl", "quadrupole_coupling_size_MHz": 2.62, "highest_NQR_line_MHz": 1.51}, "Cl4": {"Vzz_1e21_V_per_m2": 3.47, "asymmetry": 0.3, "Vzz_axis": "towards a neighbouring In", "isotope": "35Cl", "quadrupole_coupling_size_MHz": 6.86, "highest_NQR_line_MHz": 3.48}, "Cl5": {"Vzz_1e21_V_per_m2": -2.04, "asymmetry": 0.26, "Vzz_axis": "at 84° to its shortest bond (to Tl)", "isotope": "35Cl", "quadrupole_coupling_size_MHz": 4.03, "highest_NQR_line_MHz": 2.04}}}, "structure": {"cell": {"a": 4.263, "b": 17.905, "c": 16.168}, "sites": [["Tl", "4a", 0, 0.0302, 0], ["Tl", "4a", 0, 0.1723, 0.4236], ["Sr", "4a", 0, 0.2789, 0.6395], ["In", "4a", 0, 0.4329, 0.2411], ["Cl", "4a", 0, 0.116, 0.6197], ["Cl", "4a", 0, 0.2095, 0.0184], ["Cl", "4a", 0, 0.2448, 0.2534], ["Cl", "4a", 0, 0.4392, 0.6384], ["Cl", "4a", 0, 0.4415, 0.8894]], "relaxed_in": "r²SCAN+rVV10", "starting_structure": "a calculated one from the Alexandria database"}, "ground_state": {"method": "r²SCAN+rVV10", "program": "dft", "energy_above_hull_meV_per_atom": 104, "magnetic_order": "none"}, "notes_on_the_results": {"notes": ["By Löwdin's projections, Cl1's p orbital along the axis of Vzz holds 1.79 electrons, and the two across it 1.83 each on average; Cl4's p orbital along the axis of Vzz holds 1.77 electrons, and the two across it 1.84 each on average; Cl5's p orbital along the axis of Vzz holds 1.86 electrons, and the two across it 1.80 each on average. These counts move charge from anions to cations, so they compare only between sites with like neighbours, and to about 0.03 electron. In our tests an imbalance of under 0.2 electron followed the gradient poorly.", "Where the asymmetry is near 1, Vzz's sign and axis say little."]}, "run_times": {"this_property": ["r²SCAN+rVV10 single point with electric field gradients (18 atoms, 80 k-points): 19 s on 16 vCPUs (AMD EPYC).", "r²SCAN+rVV10 single point (18 atoms, 80 k-points): 38 s on 16 vCPUs (Intel Xeon).", "Together these used 15 vCPU-minutes."]}}